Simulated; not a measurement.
{"material": "Fd-3m YIr₂(111) on P6₃/mmc Re(0001)", "family": "joints between two conductors", "design": {"substrate": "Re", "film": "YIr2", "fit": 1}, "method": "One abrupt interface between two stoichiometric slabs in vacuum, at 0 K, with the film strained to the substrate. Indices are on the axes of each space group's standard setting. Each crystal was relaxed beforehand in r²SCAN+rVV10 in VASP. The learned potential PET-MAD ranked its faces and endings, and with D3 chose the arrangement, and but for magnetic metals and some other magnets set the film's thinning and inner displacements and each slab's far face, which DFT holds as they are. r²SCAN+rVV10 in our DFT code (PAW, 480 eV, dipole correction) relaxed up to 6 Å on each side of the interface, and the same atoms of each slab alone, for up to three pairs of endings. The values are those of the pair with the highest work of separation less the cost of its two cuts, which is the potential's less what the bare slabs gain in DFT.", "check_against_measurements": {"summary": "The works were compared with published values for 30 pairs. The 6 pairs of solid elements, whose values rest on estimated surface energies, were 0.27 J/m² off (root mean square), but the 24 of a metal on a carbide, nitride or boride, mostly measured as liquid drops and then raised by 28% (the median by which the solid metals' calculated surface energies exceed their liquids' measured surface tensions), were 1.3 J/m² too high on average, and their differences hardly beat predicting none (1.15 against 1.26 J/m²). The work functions of 41 faces, nearly all of elements, were 0.31 eV off, and 0.11 eV too low on average. Works between other compounds, and the distance, are unchecked. About a fifth of the library was added after this comparison: most of its magnets, ordered alloys and semimetals, every crystal of over 24 atoms, and those with Pr, Nd or a noble gas.", "properties": {"work of separation": {"bar": "missed, with an error in a change of 1.18 J/m², against a bar of 0.45 and 1.44 for predicting no change", "least_change_taken_as_resolved": "1.45 J/m²"}, "contact potential": {"bar": "missed, with an error in a change of 0.41 eV, against a bar of 0.30 and 0.82 for predicting no change", "least_change_taken_as_resolved": "0.45 eV"}}}, "warnings": ["Nothing tests how far the two crystals would react in time, or whether this interface could be grown. Other faces, endings or oxygen contents can give very different values."], "substrate": {"formula": "Re", "space_group": "P6_3/mmc", "lattice_lengths_A": [2.751, 2.751, 4.448], "face": "(0001)", "cells_in_the_ending": 1, "outer_planes_before_relaxing": "Re, Re at 2.2 Å", "bare_work_function_eV": 5.09}, "film": {"formula": "YIr2", "space_group": "Fd-3m", "lattice_lengths_A": [7.514, 7.514, 7.514], "face": "(111)", "cells_in_the_ending": 1, "outer_planes_before_relaxing": "Y, Ir at 0.5 Å, Y at 1.1 Å, Ir₃ at 2.7 Å", "on_the_relaxed_bare_face": "each element's outermost atom lies at a depth of 0.0 Å for Y and 0.3 Å for Ir", "note": "The lattice lengths are the unstrained crystal's, and the bare levels the strained film's.", "bare_work_function_eV": 3.82}, "fit": "1 cell of YIr₂(111) on 4 of Re(0001), with [01-1] along [11-20], in 26.2 Å² and 42 atoms; the film is strained by +3.6% and +3.6% in the plane and −2.5% along its normal", "values": {"work_of_separation_J_per_m2": 4.15, "shortest_distance_across_A": 2.62, "contact_potential_eV": -1.27}, "standard_errors": {"work_of_separation_J_per_m2": 0.04, "contact_potential_eV": 0.14, "shortest_distance_across_A": 0.02}, "definitions": {"work_of_separation_J_per_m2": "The energy to part the interface into two relaxed slabs, with the film still strained.", "shortest_distance_across_A": "The shortest distance between an atom of the substrate and one of the film.", "contact_potential_eV": "The film's work function less the substrate's, on the bare faces that join.", "standard_errors": "Rough allowances for tied endings, a field in a slab, charge in r²SCAN's bands or a semimetal's gap on the k-mesh. They aren't statistical, and leave out the method's own error."}, "search": ["the learned potential PET-MAD, with D3's dispersion, relaxed 48 placings of 3 pairs of endings, and has a work of separation of 4.60 J/m² for this one", "Re ends, before relaxing and in one cell of its face, in Re, Re at 2.2 Å", "YIr₂ ends, before relaxing and in one cell of its face, in Y, Ir at 0.5 Å, Y at 1.1 Å, Ir₃ at 2.7 Å"], "other_endings": ["in the same DFT with YIr₂ ending in Ir, Y at 0.5 Å, Ir₃ at 2.2 Å, which ranks 0.05 J/m² behind: contact potential −1.55 eV and work of separation 4.07 J/m², with a bare work function of 3.54 eV for YIr₂ and Ir–Re nearest across (its joined cell's furthest atom, of Re, moved 0.27 Å)", "in the same DFT with YIr₂ ending in Y, Ir₃ at 1.6 Å, which ranks 0.35 J/m² behind: contact potential −2.71 eV and work of separation 3.78 J/m², with a bare work function of 2.38 eV for YIr₂ and Ir–Re nearest across (its joined cell's furthest atom, of Y, moved 3.46 Å; less sure, for a rearranged joined cell)", "another pair of endings ties with the first, in this ranking or in the potential's alone, so its values could have come first"], "bonding": "shortest distance across 2.62 Å (Y–Re, the film's atom first); contacts within 1.17 times their covalent radii and 0.7 Å of both atoms' shortest: Y–Re 15.3 per nm² at 2.62–3.27 Å, Ir–Re 11.4 per nm² at 2.71–2.72 Å", "structure": {"cell_A": [[5.502, 0.0, 0.0], [-2.751, 4.765, 0.0], [0.0, 0.0, 38.4]], "symbols": "Re Re Re Re Re Re Re Re Re Re Re Re Re Re Re Re Re Re Re Re Re Re Re Re Ir Ir Ir Y Ir Y Ir Ir Ir Y Ir Y Ir Ir Ir Y Ir Y", "substrate_atoms": 24, "positions_from_the_learned_potential_A": [[-0.0, 1.59, 7.22], [1.38, 0.79, 9.34], [0.0, 1.59, 11.6], [1.38, 0.78, 13.81], [0.04, 1.61, 16.0], [1.38, 0.81, 18.4], [-1.38, 3.97, 7.22], [-0.0, 3.18, 9.34], [-1.38, 3.97, 11.6], [-0.01, 3.18, 13.81], [-1.38, 3.97, 16.19], [0.02, 3.16, 18.41], [2.75, 1.59, 7.22], [4.13, 0.79, 9.34], [2.75, 1.59, 11.6], [4.13, 0.79, 13.84], [2.72, 1.61, 16.0], [4.13, 0.79, 17.93], [1.38, 3.97, 7.22], [2.75, 3.18, 9.34], [1.38, 3.97, 11.6], [2.77, 3.18, 13.81], [1.38, 3.93, 16.0], [2.74, 3.16, 18.41], [1.38, 0.76, 31.18], [-0.03, 3.2, 31.18], [2.8, 3.2, 31.18], [4.13, 0.8, 30.06], [1.38, 2.39, 29.15], [-1.37, 3.97, 28.73], [1.38, 4.01, 27.13], [2.79, 1.58, 27.12], [-0.02, 1.57, 27.12], [-1.37, 3.97, 25.49], [4.13, 0.79, 24.93], [1.38, 2.38, 24.53], [-1.37, 2.43, 22.88], [-2.7, 4.73, 22.89], [-0.04, 4.73, 22.89], [1.38, 2.37, 21.3], [-1.37, 3.96, 20.58], [4.13, 0.78, 20.59]], "relaxed_positions_A": [[-0.0, 1.59, 7.22], [1.38, 0.79, 9.34], [0.0, 1.59, 11.6], [1.38, 0.78, 13.77], [0.03, 1.61, 16.02], [1.38, 0.8, 18.35], [-1.38, 3.97, 7.22], [0.0, 3.18, 9.34], [-1.38, 3.97, 11.6], [-0.0, 3.18, 13.76], [-1.38, 3.97, 16.18], [0.01, 3.17, 18.35], [2.75, 1.59, 7.22], [4.13, 0.79, 9.34], [2.75, 1.59, 11.6], [4.14, 0.79, 13.79], [2.71, 1.61, 16.03], [4.13, 0.79, 17.93], [1.38, 3.97, 7.22], [2.75, 3.18, 9.34], [1.38, 3.97, 11.6], [2.77, 3.18, 13.77], [1.37, 3.93, 16.02], [2.74, 3.17, 18.35], [1.39, 0.76, 31.13], [-0.02, 3.19, 31.13], [2.8, 3.19, 31.13], [4.14, 0.79, 30.02], [1.38, 2.38, 29.1], [-1.36, 3.97, 28.68], [1.39, 4.01, 27.08], [2.79, 1.57, 27.07], [-0.02, 1.56, 27.07], [-1.36, 3.96, 25.45], [4.14, 0.78, 24.88], [1.38, 2.38, 24.51], [-1.37, 2.44, 22.85], [-2.69, 4.73, 22.85], [-0.05, 4.73, 22.85], [1.38, 2.38, 21.22], [-1.36, 3.96, 20.55], [4.13, 0.79, 20.54]], "largest_force_eV_per_A": 0.076}, "run_times": ["structure search with the learned potential PET-MAD and D3 (42 atoms): 175 s on 16 vCPUs (AMD EPYC).", "r²SCAN+rVV10 relaxation of a slab in our DFT code, 7 runs (18 to 42 atoms): 56 to 396 s each on 16 vCPUs (Intel Xeon).", "r²SCAN+rVV10 single point of a slab in our DFT code, 7 runs (18 to 42 atoms): 48 to 191 s each on 16 vCPUs (AMD EPYC, Intel Xeon)."]}